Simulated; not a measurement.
{"formula": "GeBSe4", "space_group": "I4_1/a", "property": "orbital make-up of the electronic states", "method": {"name": "r²SCAN+rVV10, with Löwdin's projections of the states", "program": "our DFT code", "known_error": "In our tests on 61 crystals, our DFT code and VASP agreed within 0.05 eV on a centre and 1 point on a share nine times in ten, but another choice of orbitals often changes a share by 10 to 60% of itself, and typically moves a centre by 0.1 eV, or by 0.3 for an early metal's d and 0.7 for a metal's p."}, "notes": ["Our DFT code projects the states on free atoms' orbitals, made orthogonal by Löwdin's method, and our own script averages over energy, so counts and shares are approximate.", "A shell's centre is the mean energy of the middle 80% of its filled states, over all its element's atoms, and its marks are the means around their 10% and 90% points. Its count includes its share of the bonds, so a formally empty shell has one too.", "Energies are from the Fermi level, and states are counted down to −17 eV. A shell may have gaps between its marks, so its centre is a mean and needn't be a level. Weight in a distant band can pull a mark far out, and the centre too.", "Densities of states are of both spins, and are converged to about 5%, except beside narrow peaks and in dips. Those at the Fermi level are averaged over about 0.1 eV, so beside a steep edge they take in its tail.", "The rest of the states lies in shells that aren't named, such as most elements' outer s, or in no orbital, as between the atoms.", "These states are calculated without spin–orbit coupling, which would split Se 4p."], "values": {"filled_shells": {"Ge 4s": {"electrons_per_atom": 1.3, "centre_eV": -10.1, "lower_mark_eV": -15.0, "upper_mark_eV": -6.3}, "Ge 4p": {"electrons_per_atom": 2.3, "centre_eV": null, "lower_mark_eV": null, "upper_mark_eV": -2.5}, "B 2p": {"electrons_per_atom": 2.4, "centre_eV": null, "lower_mark_eV": null, "upper_mark_eV": -2.7}, "Se 4p": {"electrons_per_atom": 4.2, "centre_eV": -3.18, "lower_mark_eV": -6.9, "upper_mark_eV": -0.8}}, "states_at_the_fermi_level_per_eV_per_atom": 0.39, "mean_states_per_eV_per_atom_in_ranges_from_the_fermi_level": {"−1.5 to 0 eV": 0.37, "−0.3 to 0 eV": 0.41, "0 to 0.3 eV": 0.38, "0 to 1.5 eV": 0.13}, "shares_at_the_fermi_level_percent": {"Se 4p": 98, "the rest": 2}, "states_at_the_fermi_level_per_eV_per_atom_of_its_element": {"Ge 4s": 0.002, "Ge 4p": 0.011, "B 2p": 0.006, "Se 4p": 0.58}}, "structure": {"origin_choice": 2, "cell": {"a": 4.836, "c": 23.168}, "sites": [["Ge", "4a", 0, 0.25, 0.125], ["B", "4b", 0, 0.25, 0.625], ["Se", "16f", 0.2226, 0.0251, 0.6857]], "relaxed_in": "r²SCAN+rVV10", "starting_structure": "a calculated one from the Alexandria database"}, "ground_state": {"method": "r²SCAN+rVV10", "program": "our DFT code", "energy_above_hull_meV_per_atom": 77, "magnetic_order": "none"}, "notes_on_the_results": {"notes": ["Part of Ge 4p lies far down, among the s bands, which pull its lower mark down to −13.9 eV, and can pull its centre too, which comes out at −5.95 eV, so neither is given as a value.", "Part of B 2p lies far down, among the s bands, which pull its lower mark down to −13.9 eV, and can pull its centre too, which comes out at −6.30 eV, so neither is given as a value.", "Within 1.5 eV of the Fermi level the density of states, per eV and atom and averaged over about 0.1 eV, is highest (0.44) at the lower end of that range. Unaveraged, it is under 0.002, as in a gap or a very light band, from about +0.63 to +0.98 eV.", "The remaining notes are on the crystal's structure and ground state.", "The crystal's relaxation began in space group P-1 with 12 atoms in the primitive cell, and ended within 0.03 Å of the higher symmetry of space group I4_1/a."]}, "run_times": {"this_property": ["Our DFT code, r²SCAN+rVV10 single point with density of states (12 atoms, 192 k-points, 1,176-point k-mesh for the density of states): 68 s on 16 vCPUs (AMD EPYC)."]}}